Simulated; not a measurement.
{"step": "Ru(C2H5)Cp(CO)2* → RuCp(CO)2* + C2H5*", "covered_by": "NH*, 12 in the cell, or 7.5 a nm²", "abbreviations": {"Cp": "cyclopentadienyl, C5H5"}, "face": "Ru(0001)", "about": "Part of a network of reactions for the thermal atomic layer deposition of Ru on itself. The slab was cut from the crystal at rev-vdW-DF2's lattice (a = 2.711, c = 4.276 Å), and is 6.4 Å thick, with its lowest 50% of atoms held. In rev-vdW-DF2's tests of this slab with Cl, CO and an adatom, a finer k-mesh than the energies' moved an energy of adsorption by up to 0.01 eV (0.5%), a wider cell (where the site was the same) by 0.01 eV (0.6%), and more held layers by 0.07 eV (3.3%), where the percentages are of those energies' mean size.", "method": "Plane-wave PAW DFT in our DFT code. rev-vdW-DF2 made the structures and vibrations, from starts that learned potentials proposed, and r²SCAN+rVV10, optB88-vdW and RPBE are single points on those structures. optB88-vdW is close kin to rev-vdW-DF2, so their agreement shows little. RPBE has no dispersion, so it binds large fragments too weakly, to the slab and to each other. A star marks what is adsorbed. Energies are electronic, with no zero-point energy unless they say so. PET-MAD ran with D3 dispersion. The slab is Ru100, with its lowest 50 atoms held, in a cell of 1.59 nm² by 25 Å, with a dipole correction. Its k-mesh is 2×2 shifted for structures and 3×3 shifted for energies, which are extrapolated from a Gaussian smearing of 0.2 eV. Each energy had a search for lower electronic states. rev-vdW-DF2's also tested for a magnet, and the other methods have spin only where it found one. In a bond or a structure the slab's atoms are marked (s) and the layer's (l), and z is from the slab's highest atom under the layer alone. Atoms count as bonded within 1.22 times the sum of their covalent radii plus 0.1 Å, and hollows of different stacking aren't told apart. Wavenumbers are with the slab held still, so by the reduced mass the stretch of a bond to one of its atoms is too low, by up to about half where that atom is much the lighter. The layer is held still too, so the stretch of a heavy atom's bond to one of its light atoms can be several times too low. The layer's copies are spectators, and whatever the equation names is added to them. Every structure has that same count, which stay whole on the slab but are arranged anew, and its energy is taken against the layer alone, as its own search arranged it, which needn't be the lowest way. What is added can squeeze the spectators into the rest of a small cell, which can cost more than on a wide face at this coverage. Only a metal atom that is added, bare or in a complex, may bond to spectators, and not if one of its ligands is their like. Any other bond to one counts as another species, and so as another step. Whether such a layer would form, or last at a process's temperature, isn't tested here. Each reactant and product is at its lowest found, in a cell of its own with the whole layer. But Ru(C2H5)Cp(CO)2* was sought by landing the free molecule, so a lower form may lie behind a barrier. A path may pass through such a form, and the values still count from the given one.", "the_layer_alone_in_rev-vdW-DF2": {"copies_by_their_bonds": {"N to 3 Ru": 12}}, "search": "The learned potential PET-MAD began 18 scans and 40 guesses with the bonds half made, tried tops in 112 further arrangements of the spectators, and refined the lowest. DFT tried 2 of its lowest paths, and a lower one may exist. Moves between sites, of the spectators too, are taken to be faster than the step.", "known_errors": ["Against 15 barriers of small molecules on Ru, Rh, Ir and NiAl, derived from measurements (three are those of functionals that match molecular beams, one of them RPBE), the mean absolute error was 0.41 eV (46% of the mean size) in rev-vdW-DF2, 0.50 (55%) in r²SCAN+rVV10, 0.35 (39%) in optB88-vdW and 0.16 (18%) in RPBE. On average rev-vdW-DF2 put the 7 from the gas 0.56 eV (77%) too low, the 5 splittings on the surface 0.29 eV (31%) too low and the 3 recombinations 0.28 eV (22%) too high. In rev-vdW-DF2, 29 differences between them of over 0.2 eV (0.87 on average) were 58% off, and 86% had the right sign. So rev-vdW-DF2 missed our pass mark (0.2 eV and 25%, with differences under 50% off and 85% right in sign). RPBE met it. Trends between faces are barely tested. No measured case had a halogen, a precursor or a large ligand, or was on Mo or a silicide.", "In all 26 whole reactions that were checked against tabulated enthalpies (of metal halides, carbonyls and RuO₄), all four methods put the way from the gaseous precursor to the film too far uphill, by a mean 1.6 to 1.9 eV a molecule (47% to 57% of the mean size). Their spread doesn't show this error, and how it's shared among the steps is unknown.", "That check is of clean faces. Among spectators only two values were checked, water's binding among O on Ru and CO's barrier to burning among O on Rh (with 0.44 of a layer, against the measured 0.5), and the mean absolute error was 0.18 eV (20% of the mean size) in rev-vdW-DF2, 0.33 (37%) in r²SCAN+rVV10, 0.18 (21%) in optB88-vdW and 0.27 (30%) in RPBE. These are too few for a pass.", "A lower arrangement may exist. A fragment that is no step's reactant has seldom had such a start.", "Of 161 random states and tops on covered faces, a search twice as long from another seed found one lower by over 0.1 eV for 29 (18%), by 1.12 eV at most, and only a higher one for 25. It found one for 1 of the 2 that had none.", "In 14 random cases with no spin in the narrower cells, VASP's r²SCAN+rVV10 gave the saddles' heights over their two ends within 0.008 eV of this program's on average (1.0% of their mean size), and 0.04 eV at worst."], "outcome": "The top is a saddle that was converged on DFT's forces, with a negative curvature along its mode. DFT relaxations from its two sides gave the structures before and after it. Those could stop at 0.05 eV/Å, so either may be a shelf and no true minimum.", "top_above_the_reactants_eV": {"covered": {"rev-vdW-DF2": 1.07, "r²SCAN+rVV10": 1.02, "optB88-vdW": 1.1, "RPBE": 1.27, "range": "0.25 eV, 22% of their mean size (0.08 eV without RPBE)"}, "clean": {"rev-vdW-DF2": 0.44, "r²SCAN+rVV10": 0.4, "optB88-vdW": 0.49, "RPBE": 0.65}}, "top_above_the_free_molecule_eV": {"covered": {"rev-vdW-DF2": -0.92, "r²SCAN+rVV10": -1.51, "optB88-vdW": -0.81, "RPBE": 2.2, "range": "3.71 eV, 273% of their mean size (0.70 eV without RPBE)", "signs": "differ, but only by RPBE's"}, "clean": {"rev-vdW-DF2": -2.37, "r²SCAN+rVV10": -2.91, "optB88-vdW": -2.15, "RPBE": 0.31}}, "rise_of_the_top_from_the_clean_face_eV": {"rev-vdW-DF2": 1.45, "r²SCAN+rVV10": 1.41, "optB88-vdW": 1.35, "RPBE": 1.89, "range": "0.54 eV, 35% of their mean size (0.10 eV without RPBE)", "signs": "agree"}, "entrance": "PET-MAD pressed the molecule through the layer onto the slab and lifted it off in several ways, and DFT relaxed only the highest point of the lowest one or two, with the height of its centre held and springs that keep its bonds from stretching far, which can raise it. A point whose layer then moved by over 0.8 Å is passed over, so the easiest way in may be lower. It lay 2.5 Å from the slab, and at -0.39 eV against the free molecule in rev-vdW-DF2. So no clear barrier over the gas was seen, but the potential may hide one further in.", "rates": {"about": "By transition-state theory, at kT/h over the highest in free energy of the top and the two sides, with no tunnelling, diffusion or count of equivalent paths. Where two fragments meet, a constant is per site, and is to be multiplied by both coverages. The adsorbate's atoms vibrate harmonically on a rigid slab, with imaginary modes and those under 50 cm⁻¹ raised to that, which understates the entropy of what is loosely bound. They leave out the layer's own vibrations and the entropy of its arrangements. The products apart have no energy here, so no rise to them is counted.", "°C": [200, 300, 400], "forward": {"rev-vdW-DF2_zero_point_change_to_the_top_eV": -0.06, "rev-vdW-DF2_prefactor_over_the_top_at_300_°C_per_s": "5.2e+12", "log10_rate_constant_per_s": {"rev-vdW-DF2": [2.0, 3.9, 5.3], "r²SCAN+rVV10": [2.4, 4.3, 5.6], "optB88-vdW": [1.6, 3.6, 5.0], "RPBE": [-0.2, 2.1, 3.8], "range": [2.6, 2.2, 1.8], "range_without_RPBE": [0.8, 0.7, 0.6]}}, "from_the_gas": {"about": "Of an ideal gas that is trapped at every collision, and then either leaves or takes this step, on 15 sites a nm². It assumes a free way to where the path begins, which may be a ready hole in the layer, so the real chance may be orders of magnitude lower.", "collisions_per_site_and_s_at_10_Pa": [5100.0, 4600.0, 4300.0], "log10_chance_per_collision_if_the_way_in_is_free": {"rev-vdW-DF2": [0.0, 0.0, -0.1], "r²SCAN+rVV10": [0.0, 0.0, 0.0], "optB88-vdW": [0.0, -0.1, -0.5], "RPBE": [-29.8, -25.7, -22.8], "range": [29.8, 25.7, 22.8], "range_without_RPBE": [0.0, 0.1, 0.5]}}}, "in_rev-vdW-DF2": {"apart": {"Ru(C2H5)Cp(CO)2*": "Ru to 3 Ru; C to 3 Ru; O to 1 Ru; C to 1 Ru"}, "along_the_path": {"before": {"eV_against_the_top_on_the_structures_mesh": -0.9, "parting_Ru1–C2_Å": 2.2, "bonded": "Ru to 3 Ru; C to 3 Ru; O to 1 Ru; C to 1 Ru"}, "top": {"eV_against_the_top_on_the_structures_mesh": 0.0, "parting_Ru1–C2_Å": 2.7, "bonded": "Ru to 3 Ru; C to 1 Ru (×2); C to 3 Ru; O to 1 Ru"}, "after": {"eV_against_the_top_on_the_structures_mesh": -0.47, "parting_Ru1–C2_Å": 3.35, "bonded": "Ru to 4 Ru; C to 1 Ru (×2); C to 3 Ru; O to 1 Ru"}}, "at_the_top": {"bonds_to_the_slab_Å": {"Ru1–Ru(s)": [2.67, 2.7, 3.0], "C2–Ru(s)": [2.48], "C19–Ru(s)": [2.09, 2.12, 2.28], "O20–Ru(s)": [2.24], "C21–Ru(s)": [1.93]}, "own_bonds_Å": {"C2–C5": 1.51, "Ru1–C9": 2.27, "Ru1–C11": 2.26, "C9–C11": 1.43, "Ru1–C13": 2.23, "C11–C13": 1.43, "Ru1–C15": 2.2, "C13–C15": 1.44, "Ru1–C17": 2.23, "C9–C17": 1.43, "C15–C17": 1.43, "Ru1–C19": 2.1, "C19–O20": 1.26, "Ru1–C21": 2.18, "C21–O22": 1.2}, "bader_charge_e": -0.99, "bader_charges_e": {"Ru1": 0.59, "C2": -0.21, "C5": 0.03, "C9": -0.09, "C11": -0.09, "C13": -0.12, "C15": -0.1, "C17": -0.09, "C19": 0.35, "O20": -1.09, "C21": 0.65, "O22": -1.15}, "work_function_eV": {"the_layer_alone": 3.21, "with_it": 3.22}, "wavenumbers_cm-1": "268i 61 68 81 84 117 128 152 160 174 185 199 214 229 274 281 296 312 336 346 359 401 422 460 479 520 559 564 770 792 799 809 816 847 860 894 910 979 985 992 1037 1043 1070 1104 1182 1238 1335 1336 1343 1362 1391 1399 1404 1422 1440 1654 2865 2909 2985 3018 3041 3100 3131 3147 3152 3187", "to_the_nearest_spectators_Å": ["H16–H(l) 1.90", "H6–H(l) 2.44", "H16–H(l) 2.53"], "structure_Å": "Ru1 0.00 0.00 2.21; C2 1.88 -1.91 2.55; H3 0.98 -2.26 3.05; H4 2.27 -2.77 1.99; C5 2.91 -1.36 3.52; H6 3.72 -0.82 3.01; H7 3.36 -2.19 4.10; H8 2.49 -0.65 4.25; C9 -0.31 -0.13 4.45; H10 0.05 -0.97 5.05; C11 -1.59 -0.05 3.82; H12 -2.35 -0.82 3.84; C13 -1.67 1.19 3.10; H14 -2.52 1.56 2.54; C15 -0.42 1.87 3.30; H16 -0.15 2.81 2.84; C17 0.42 1.06 4.13; H18 1.43 1.30 4.43; C19 1.85 0.60 1.43; O20 2.81 1.17 2.02; C21 -1.04 -1.85 1.71; O22 -1.45 -2.71 2.45; Ru(s) -0.77 -1.16 -0.07; Ru(s) 1.93 -1.12 0.20; Ru(s) 0.60 1.18 -0.14; Ru(s) 3.37 1.23 -0.15; H(l) 0.72 4.38 2.20; H(l) 5.96 -0.18 2.25; H(l) -2.08 4.31 2.20"}}, "notes": ["In RPBE the reactant lies above the free molecule at this structure, so barriers and rates from that state mean little there."], "run_times": ["a search for a fragment's layers with the learned potential PET-MAD (162 atoms): 2,599 s on 16 vCPUs (AMD EPYC).", "anneals by molecular dynamics, and relaxations with a learned potential, and not DFT (124 atoms): 93 s on one shared H100.", "relaxations with a learned potential, and not DFT (124 atoms): 1 s on one shared H100.", "rev-vdW-DF2 relaxation of a slab in our DFT code, 4 runs (124 atoms): 105 to 121 s each on 16 vCPUs (AMD EPYC).", "rev-vdW-DF2 single point on a slab in our DFT code, with a search for lower electronic states, 4 runs (124 to 146 atoms): 83 to 1,672 s each on 16 vCPUs (AMD EPYC).", "a search for a fragment's poses with the learned potential PET-MAD (122 atoms): 853 s on 16 vCPUs (AMD EPYC).", "a search for a step's saddles with the learned potential PET-MAD, 2 runs (122 to 146 atoms): 1,216 to 2,986 s each on 16 vCPUs (AMD EPYC).", "a search for a fragment's poses among spectators with the learned potential PET-MAD (146 atoms): 1,532 s on 16 vCPUs (AMD EPYC).", "rev-vdW-DF2 search for a saddle and its ends in our DFT code, with the learned potential PET-MAD choosing the steps (146 atoms): 2,997 s on 16 vCPUs (Intel Xeon).", "r²SCAN+rVV10 single point on a slab in our DFT code, with a search for lower electronic states, 2 runs (124 to 146 atoms): 439 to 899 s each on 16 vCPUs (AMD EPYC, Intel Xeon).", "optB88-vdW single point on a slab in our DFT code, with a search for lower electronic states, 2 runs (124 to 146 atoms): 150 to 322 s each on 16 vCPUs (AMD EPYC).", "RPBE single point on a slab in our DFT code, with a search for lower electronic states, 2 runs (124 to 146 atoms): 127 to 133 s each on 16 vCPUs (AMD EPYC).", "rev-vdW-DF2 force constants of an adsorbate by finite differences in our DFT code, 4 runs (146 atoms): 1,421 to 4,990 s each on 16 vCPUs (AMD EPYC, Intel Xeon)."]}